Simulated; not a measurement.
{"formula": "Ag7SeS3", "space_group": "Cm", "property": "Bader charges", "method": {"name": "r²SCAN, with Bader's analysis of the density", "program": "our DFT code", "known_error": "In our tests on over 100 crystals, our DFT code's and VASP's mean charges of an element differed by 0.01 e in the median, and by about 0.3 e at most, in perchlorates, where our DFT code's match a calculation with all the electrons."}, "notes": ["Sites are numbered by element in the order of the structure's list, and are given only where an element's atoms differ by 0.05 e or more.", "A Bader charge is not an oxidation state: in a salt it's usually smaller, and in an alloy it also counts how the atoms share the space.", "Our own script averages the atoms' charges, and gives any maximum of the density on a bond between two like atoms of a non-metal or metalloid to those atoms.", "Electrons between the atoms, as in an electride, count as an atom's unless the density has a maximum there."], "values": {"mean_charges_e": {"Ag": 0.37, "Se": -0.44, "S": -0.72}, "charges_of_unlike_sites_e": {"Ag1": 0.38, "Ag2": 0.35, "Ag3": 0.35, "Ag4": 0.34, "Ag5": 0.41}, "mean_basin_volumes_Å3": {"Ag": 19.6, "Se": 25.2, "S": 21.6}}, "structure": {"cell": {"a": 8.978, "b": 8.04, "c": 7.447, "beta": 122.19}, "sites": [["Ag", "2a", 0, 0, 0], ["Ag", "2a", 0.1059, 0, 0.4555], ["Ag", "2a", 0.4977, 0, 0.0335], ["Ag", "4b", 0.3069, 0.288, 0.1426], ["Ag", "4b", 0.4955, 0.2127, 0.619], ["Se", "2a", 0.7903, 0, 0.4012], ["S", "2a", 0.3085, 0, 0.3218], ["S", "4b", 0.3192, 0.2433, 0.8185]], "relaxed_in": "r²SCAN", "starting_structure": "a calculated one from the Alexandria database"}, "ground_state": {"method": "r²SCAN", "program": "our DFT code", "energy_above_hull_meV_per_atom": 41, "magnetic_order": "none"}, "run_times": {"this_property": ["Our DFT code, r²SCAN single point with Bader charges (11 atoms, 384 k-points): 26 s on 16 vCPUs (AMD EPYC)."]}}